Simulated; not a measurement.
{"material": "Cmcm ZrSi₂(010) on Fm-3m Ag(100)", "family": "joints between two conductors", "design": {"substrate": "Ag", "film": "ZrSi2", "fit": 1}, "method": "One abrupt interface between two stoichiometric slabs in vacuum, at 0 K, with the film strained to the substrate. Indices are on the axes of each space group's standard setting. Each crystal was relaxed beforehand in r²SCAN+rVV10 in VASP. The learned potential PET-MAD ranked its faces and endings, and with D3 chose the arrangement, and but for magnetic metals and some other magnets set the film's thinning and inner displacements and each slab's far face, which DFT holds as they are. r²SCAN+rVV10 in our DFT code (PAW, 480 eV, dipole correction) relaxed up to 6 Å on each side of the interface, and the same atoms of each slab alone, for up to three pairs of endings. The values are those of the pair with the highest work of separation less the cost of its two cuts, which is the potential's less what the bare slabs gain in DFT.", "check_against_measurements": {"summary": "The works were compared with published values for 30 pairs. The 6 pairs of solid elements, whose values rest on estimated surface energies, were 0.27 J/m² off (root mean square), but the 24 of a metal on a carbide, nitride or boride, mostly measured as liquid drops and then raised by 28% (the median by which the solid metals' calculated surface energies exceed their liquids' measured surface tensions), were 1.3 J/m² too high on average, and their differences hardly beat predicting none (1.15 against 1.26 J/m²). The work functions of 41 faces, nearly all of elements, were 0.31 eV off, and 0.11 eV too low on average. Works between other compounds, and the distance, are unchecked. About a fifth of the library was added after this comparison: most of its magnets, ordered alloys and semimetals, every crystal of over 24 atoms, and those with Pr, Nd or a noble gas.", "properties": {"work of separation": {"bar": "missed, with an error in a change of 1.18 J/m², against a bar of 0.45 and 1.44 for predicting no change", "least_change_taken_as_resolved": "1.45 J/m²"}, "contact potential": {"bar": "missed, with an error in a change of 0.41 eV, against a bar of 0.30 and 0.82 for predicting no change", "least_change_taken_as_resolved": "0.45 eV"}}}, "warnings": ["Nothing tests how far the two crystals would react in time, or whether this interface could be grown. Other faces, endings or oxygen contents can give very different values."], "substrate": {"formula": "Ag", "space_group": "Fm-3m", "lattice_lengths_A": [4.083, 4.083, 4.083], "face": "(100)", "cells_in_the_ending": 1, "outer_planes_before_relaxing": "Ag, Ag at 2.0 Å", "bare_work_function_eV": 4.34}, "film": {"formula": "ZrSi2", "space_group": "Cmcm", "lattice_lengths_A": [3.682, 14.811, 3.664], "face": "(010)", "cells_in_the_ending": 1, "outer_planes_before_relaxing": "Si, Zr at 0.8 Å, Si₂ at 2.9 Å", "on_the_relaxed_bare_face": "each element's outermost atom lies at a depth of 0.0 Å for Si and 0.5 Å for Zr", "note": "The lattice lengths are the unstrained crystal's, and the bare levels the strained film's.", "bare_work_function_eV": 4.29}, "fit": "5 cells of ZrSi₂(010) on 8 of Ag(100), with [201] along [001], in 66.7 Å² and 108 atoms; the film is strained by −0.3% and −0.8% in the plane and +0.6% along its normal", "values": {"work_of_separation_J_per_m2": 2.28, "shortest_distance_across_A": 2.5, "contact_potential_eV": -0.05}, "standard_errors": {}, "definitions": {"work_of_separation_J_per_m2": "The energy to part the interface into two relaxed slabs, with the film still strained.", "shortest_distance_across_A": "The shortest distance between an atom of the substrate and one of the film.", "contact_potential_eV": "The film's work function less the substrate's, on the bare faces that join."}, "search": ["the learned potential PET-MAD, with D3's dispersion, relaxed 30 placings of 3 pairs of endings, and has a work of separation of 2.49 J/m² for this one", "ZrSi₂ ends, before relaxing and in one cell of its face, in Si, Zr at 0.8 Å, Si₂ at 2.9 Å"], "other_endings": ["in the same DFT with ZrSi₂ ending in Si₂, Zr at 2.1 Å, Si at 2.9 Å, which ranks 0.07 J/m² behind: contact potential +1.10 eV and work of separation 2.34 J/m², with a bare work function of 5.43 eV for ZrSi₂ and Si–Ag nearest across (its joined cell's furthest atom, of Ag, moved 0.36 Å)", "in the same DFT with ZrSi₂ ending in Zr, Si at 0.8 Å, Si at 2.3 Å, which ranks 0.19 J/m² behind: contact potential −0.97 eV and work of separation 2.21 J/m², with a bare work function of 3.37 eV for ZrSi₂ and Si–Ag nearest across (its joined cell's furthest atom, of Ag, moved 0.40 Å)"], "bonding": "shortest distance across 2.50 Å (Si–Ag, the film's atom first); contacts within 1.17 times their covalent radii and 0.7 Å of both atoms' shortest: Si–Ag 24.0 per nm² at 2.50–2.99 Å, Zr–Ag 6.0 per nm² at 3.12 Å", "structure": {"cell_A": [[5.774, 5.774, 0.0], [-5.774, 5.774, 0.0], [0.0, 0.0, 38.4]], "symbols": "Ag Ag Ag Ag Ag Ag Ag Ag Ag Ag Ag Ag Ag Ag Ag Ag Ag Ag Ag Ag Ag Ag Ag Ag Ag Ag Ag Ag Ag Ag Ag Ag Ag Ag Ag Ag Ag Ag Ag Ag Ag Ag Ag Ag Ag Ag Ag Ag Si Zr Si Si Zr Si Si Zr Si Si Zr Si Si Zr Si Si Zr Si Si Zr Si Si Zr Si Si Zr Si Si Zr Si Si Zr Si Si Zr Si Si Zr Si Si Zr Si Si Zr Si Si Zr Si Si Zr Si Si Zr Si Si Zr Si Si Zr Si", "substrate_atoms": 48, "positions_from_the_learned_potential_A": [[-1.45, 4.33, 6.51], [2.89, 8.66, 8.52], [-1.44, 4.33, 10.56], [-2.89, 2.89, 12.59], [-1.44, 4.32, 14.54], [2.55, 8.33, 16.8], [-1.45, 7.22, 6.51], [-2.89, 5.77, 8.52], [-1.44, 7.22, 10.56], [-2.89, 5.77, 12.6], [-1.44, 7.22, 14.73], [-2.42, 5.41, 16.83], [1.44, 1.45, 6.51], [5.77, 5.77, 8.52], [1.44, 1.45, 10.56], [-5.77, 5.78, 12.6], [1.44, 1.44, 14.54], [-5.43, 6.11, 16.8], [1.44, 4.33, 6.51], [-0.0, 2.89, 8.52], [1.44, 4.33, 10.56], [0.01, 2.89, 12.6], [1.44, 4.34, 14.8], [-0.33, 3.23, 16.81], [1.44, 7.22, 6.51], [-0.0, 5.77, 8.52], [1.44, 7.22, 10.56], [0.0, 5.77, 12.6], [1.45, 7.22, 14.54], [0.37, 6.24, 16.84], [1.44, 10.11, 6.51], [-0.0, 8.66, 8.52], [-4.33, 4.33, 10.56], [0.01, 8.67, 12.6], [-4.33, 4.33, 14.8], [-0.46, 9.03, 16.83], [4.33, 4.33, 6.51], [2.89, 2.89, 8.52], [4.33, 4.33, 10.56], [2.88, 2.89, 12.6], [4.33, 4.33, 14.54], [-3.25, 8.2, 16.83], [4.33, 7.22, 6.51], [2.89, 5.77, 8.52], [-1.44, 1.45, 10.56], [2.88, 5.77, 12.6], [-1.44, 1.44, 14.72], [3.22, 5.44, 16.8], [-2.01, 5.49, 31.89], [0.3, 6.64, 31.27], [-0.28, 4.92, 29.16], [-1.43, 7.23, 29.16], [-2.01, 5.49, 27.01], [0.3, 6.65, 26.2], [-2.59, 3.76, 24.66], [-0.28, 4.91, 23.84], [-0.86, 3.18, 21.71], [-2.01, 5.49, 21.69], [-1.44, 7.22, 19.53], [-0.26, 4.89, 18.85], [2.61, 7.8, 31.89], [-0.86, 3.18, 31.27], [-1.43, 1.45, 29.16], [-2.59, 3.76, 29.16], [2.61, 7.8, 27.01], [-0.85, 3.18, 26.2], [2.03, 6.07, 24.66], [-1.43, 1.45, 23.84], [3.76, 5.49, 21.71], [2.61, 7.8, 21.71], [-2.56, 3.74, 19.58], [-1.44, 1.45, 18.41], [1.45, 4.33, 31.89], [3.76, 5.49, 31.27], [3.19, 3.76, 29.16], [2.03, 6.07, 29.16], [1.45, 4.34, 27.01], [3.76, 5.49, 26.2], [0.88, 2.6, 24.66], [3.19, 3.76, 23.84], [-3.16, 7.8, 21.69], [1.45, 4.34, 21.7], [2.04, 6.1, 19.59], [3.16, 3.78, 18.84], [0.3, 0.87, 31.89], [-3.17, 7.8, 31.27], [-3.74, 6.07, 29.16], [0.88, 2.61, 29.16], [0.3, 0.87, 27.01], [-3.16, 7.8, 26.2], [-0.28, 10.69, 24.66], [-3.74, 6.07, 23.84], [-4.32, 4.34, 21.7], [0.3, 0.87, 21.71], [0.86, 2.57, 19.59], [-3.77, 6.05, 18.84], [-0.86, 8.95, 31.89], [-4.32, 4.34, 31.27], [0.88, 8.38, 29.16], [-0.28, 10.69, 29.16], [-0.85, 8.96, 27.01], [-4.32, 4.34, 26.2], [-1.43, 7.22, 24.66], [0.88, 8.38, 23.84], [0.29, 6.64, 21.69], [-0.86, 8.95, 21.69], [-0.31, 10.7, 19.59], [0.9, 8.4, 18.84]], "relaxed_positions_A": [[-1.45, 4.33, 6.51], [2.89, 8.66, 8.52], [-1.44, 4.33, 10.56], [-2.89, 2.89, 12.59], [-1.44, 4.34, 14.49], [2.51, 8.28, 16.77], [-1.45, 7.22, 6.51], [-2.89, 5.77, 8.52], [-1.44, 7.22, 10.56], [-2.89, 5.77, 12.58], [-1.44, 7.22, 14.71], [-2.42, 5.41, 16.8], [1.44, 1.45, 6.51], [5.77, 5.77, 8.52], [1.44, 1.45, 10.56], [-5.77, 5.78, 12.59], [1.46, 1.44, 14.49], [-5.39, 6.16, 16.77], [1.44, 4.33, 6.51], [-0.0, 2.89, 8.52], [1.44, 4.33, 10.56], [0.0, 2.89, 12.59], [1.44, 4.33, 14.79], [-0.38, 3.27, 16.77], [1.44, 7.22, 6.51], [-0.0, 5.77, 8.52], [1.44, 7.22, 10.56], [0.01, 5.77, 12.58], [1.43, 7.22, 14.49], [0.37, 6.24, 16.8], [1.44, 10.11, 6.51], [-0.0, 8.66, 8.52], [-4.33, 4.33, 10.56], [0.01, 8.67, 12.58], [-4.33, 4.33, 14.79], [-0.46, 9.03, 16.8], [4.33, 4.33, 6.51], [2.89, 2.89, 8.52], [4.33, 4.33, 10.56], [2.88, 2.9, 12.58], [4.33, 4.32, 14.49], [-3.25, 8.2, 16.8], [4.33, 7.22, 6.51], [2.89, 5.77, 8.52], [-1.44, 1.45, 10.56], [2.89, 5.78, 12.59], [-1.44, 1.45, 14.72], [3.28, 5.4, 16.77], [-2.02, 5.49, 31.87], [0.29, 6.64, 31.25], [-0.28, 4.91, 29.13], [-1.44, 7.22, 29.14], [-2.01, 5.49, 26.98], [0.29, 6.65, 26.17], [-2.59, 3.76, 24.64], [-0.28, 4.91, 23.82], [-0.86, 3.18, 21.67], [-2.02, 5.49, 21.66], [-1.44, 7.22, 19.49], [-0.27, 4.89, 18.8], [2.6, 7.8, 31.87], [-0.86, 3.18, 31.25], [-1.44, 1.45, 29.13], [-2.59, 3.76, 29.14], [2.6, 7.8, 26.98], [-0.86, 3.18, 26.17], [2.03, 6.07, 24.64], [-1.44, 1.45, 23.82], [3.76, 5.49, 21.67], [2.6, 7.8, 21.67], [-2.56, 3.75, 19.55], [-1.44, 1.45, 18.29], [1.45, 4.33, 31.87], [3.76, 5.49, 31.25], [3.18, 3.76, 29.13], [2.03, 6.07, 29.14], [1.45, 4.34, 26.98], [3.76, 5.49, 26.17], [0.87, 2.6, 24.64], [3.18, 3.76, 23.82], [-3.17, 7.8, 21.66], [1.45, 4.33, 21.66], [2.03, 6.1, 19.55], [3.16, 3.78, 18.8], [0.29, 0.87, 31.87], [-3.17, 7.8, 31.25], [-3.75, 6.07, 29.13], [0.87, 2.6, 29.14], [0.29, 0.87, 26.98], [-3.17, 7.8, 26.17], [-0.28, 10.69, 24.64], [-3.75, 6.07, 23.82], [-4.32, 4.33, 21.66], [0.29, 0.87, 21.67], [0.87, 2.57, 19.55], [-3.77, 6.05, 18.8], [-0.86, 8.95, 31.87], [-4.33, 4.33, 31.25], [0.87, 8.38, 29.13], [-0.28, 10.69, 29.14], [-0.86, 8.95, 26.98], [-4.32, 4.34, 26.17], [-1.44, 7.22, 24.64], [0.87, 8.38, 23.82], [0.29, 6.64, 21.66], [-0.86, 8.95, 21.66], [-0.32, 10.69, 19.55], [0.9, 8.39, 18.8]], "largest_force_eV_per_A": 0.064}, "run_times": ["structure search with the learned potential PET-MAD and D3 (108 atoms): 142 s on 16 vCPUs (AMD EPYC).", "r²SCAN+rVV10 relaxation of a slab in our DFT code, 7 runs (48 to 108 atoms): 19 to 206 s each on 16 vCPUs (AMD EPYC, Intel Xeon).", "r²SCAN+rVV10 single point of a slab in our DFT code, 7 runs (48 to 108 atoms): 23 to 283 s each on 16 vCPUs (AMD EPYC, Intel Xeon)."]}